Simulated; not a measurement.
{"formula": "Ba(PF6)2", "space_group": "P-4m2", "property": "piezoelectric response", "method": {"name": "r²SCAN+rVV10, from the Berry phases and stresses of strained cells, the Born charges and the vibrations at Γ, at 0 K, with the response to a field in r²SCAN", "program": "dft", "known_error": "In our tests of r²SCAN on three crystals like wurtzite, d₃₃ was 2 to 20% from the measured one, and a soft crystal's coefficients, or those whose electrons' and atoms' parts largely cancel, can be much further off."}, "notes": ["The coefficients are the independent ones of one domain, in Voigt's notation, with x along a and y in the plane of a and b. e is for a held strain, and d for a free crystal. Both change sign in the inverted crystal.", "The remaining notes are on the crystal's structure and ground state.", "The gap of a halide in r²SCAN+rVV10 is typically 25 to 35% too narrow, by our tests."], "caution": "Some of these results are doubtful; see the notes after them.", "values": {"largest_longitudinal_e_C_per_m2": null, "largest_longitudinal_d_pC_per_N": null, "largest_shear_d_pC_per_N": null, "size_of_hydrostatic_d_pC_per_N": null, "largest_longitudinal_g_mV_m_per_N": null, "largest_thickness_coupling_k2_percent": null, "largest_shear_thickness_coupling_k2_percent": null, "largest_clamped_film_e31f_C_per_m2": null, "largest_harvesting_figure_GPa": null, "e_C_per_m2": null, "d_pC_per_N": null}, "structure": {"cell": {"a": 5.858, "c": 6.434}, "sites": [["Ba", "1a", 0, 0, 0], ["P", "2g", 0, 0.5, 0.2886], ["F", "2g", 0, 0.5, 0.0287], ["F", "2g", 0, 0.5, 0.5317], ["F", "8l", 0.1943, 0.3035, 0.278]], "relaxed_in": "r²SCAN+rVV10", "starting_structure": "a calculated one, made by putting other elements into a structure from the Materials Project or the Crystallography Open Database and relaxing it with the learned potential PET-OMat"}, "ground_state": {"method": "r²SCAN+rVV10", "program": "dft", "energy_above_hull_meV_per_atom": 17, "magnetic_order": "none"}, "notes_on_the_results": {"notes": ["The numbers that follow are only as calculated, and are too unsure to count as results. With the atoms free, the lowest eigenvalue of the elastic constants, which counts a shear's constant twice, is 0.4 GPa, which is within its error of zero, so the calculation can't tell whether the crystal is mechanically stable.", "Piezoelectric stress coefficients, with x along a and y in the plane of a and b: e₁₅ = −0.20 and e₃₁ = −0.17 C/m². Strain coefficients, for a free crystal, as calculated but too unsure to count: d₁₅ = −36.9 and d₃₁ = −428 pC/N.", "Elastic constants, with the atoms free and no field: C₁₁ = 21.1, C₁₂ = 20.7, C₁₃ = 16.4, C₃₃ = 17.5, C₄₄ = 5.5 and C₆₆ = 7.3 GPa.", "The longitudinal e is largest in size along (x, y, z) = (0.82, 0.00, 0.58), at −0.22 C/m². Of that, +0.07 comes from the electrons with the atoms held, and −0.29 from the atoms' shifts, to which the vibration at 129 cm⁻¹ (55% F and 37% Ba, by kinetic energy) gives −0.18.", "A plate's most nearly longitudinal thickness vibration has a coupling k² of up to 5.7%, with the plate's normal along (x, y, z) = (0.81, 0.00, 0.59). Along it, the static permittivity with the cell held is 3.9, and the stiffness against stretching is 24 GPa. A shear thickness vibration's k² is too unsure to count as a result, since a small error in the forces would change it by more than a quarter.", "In a film that its substrate holds in the plane, the transverse coefficient e₃₁,f, which is the charge on its faces for a stretch in the plane, is up to 0.33 C/m² in size, with the film's normal along (x, y, z) = (0.47, 0.81, 0.35). With that normal, e₃₁,f is −0.33 C/m² for a stretch along (x, y, z) = (0.74, −0.58, 0.33), against −0.13 for one across that. Of the −0.33, +0.10 comes from the electrons with the atoms held, and −0.43 from the atoms' shifts, to which the vibration at 129 cm⁻¹ (55% F and 37% Ba, by kinetic energy) gives −0.26. Its square over the permittivity is too unsure to count as a result, since a small error in the forces would change that by more than a quarter.", "The strain coefficients d are too unsure to count one by one, since together they would change by more than a quarter with C₁₁, C₂₂, … C₆₆ each 1 GPa stiffer and the vibrations stiffer by their likely error. Most of that change comes from the elastic constants. So stiffened, the largest longitudinal d would be 37.8 pC/N, a plate's largest voltage coefficient g would be 843 mV m/N and the largest shear coefficient would be 147 pC/N. The crystal isn't polar, so an equal pressure on all sides gives no polarisation.", "Those oversensitive figures came out as follows: the shear k² 33.0%, e₃₁,f²/ε 3.0 GPa, the largest longitudinal d 179.1 pC/N, a plate's largest g 2387.3 mV m/N and the largest shear coefficient 856.6 pC/N.", "The remaining notes are on the crystal's structure and ground state.", "The crystal's relaxation moved far from the starting structure.", "The crystal lies 17 meV per atom above another structure of this formula, one built by analogy with a form of BaSb₂F₁₂, in space group P1."]}, "run_times": {"this_property": ["r²SCAN+rVV10 finite-difference Γ-point phonons with their ground state (15 atoms, 48 k-points): 36 s on 16 vCPUs (AMD EPYC).", "r²SCAN DFPT permittivity and Born charges with their ground state (15 atoms, 48 k-points, further k-points of its own for the field's response): 11 s on 16 vCPUs (AMD EPYC).", "r²SCAN+rVV10 single point with Berry-phase polarisation, 5 runs (15 atoms, 100 k-points): 15 to 35 s each on 4 vCPUs (AMD EPYC), summing to 1.9 min.", "Together these used 20 vCPU-minutes."]}}